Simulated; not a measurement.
{"formula": "BaCu2(TeO3)2Cl2", "space_group": "P2_1", "property": "magnetic ground state among collinear orders", "method": {"name": "r²SCAN", "program": "dft", "known_error": "On insulators without a U in our tests, it told rightly whether a magnet has a net moment or is an antiferromagnet in 124 of 135, missed measured ordered moments by 0.4 μB on average, and gave an order to 9 of 22 that really have none. Its competing phases and elements may have used one too. Put on one zero, their energies agreed within 0.13 meV per atom in nine of ten, but about one magnetic run in fifty ended in another state."}, "notes": ["The moments are spins alone, and a site's is that within a sphere whose radius is about 0.4 of its atom's shortest bond.", "A label such as Cu1 counts that element's sites, in the structure's order.", "The values with spin–orbit coupling rest on a further run, with no atom moved and the spins started along c. All the others leave it out."], "caution": "Some of these results are doubtful; see the notes after them.", "values": {"magnetic_order": "ferrimagnetic", "kind_of_order_is_decided_in_this_method": true, "net_moment_μB_per_formula_unit": 0.0, "site_moments_μB": {"Cu1": 0.65, "Cu2": -0.65, "Cl2": 0.07, "O1": 0.05, "O2": -0.05, "O3": 0.07, "O4": -0.09, "O6": -0.07}, "with_spin_orbit": {"sizes_of_spin_moments_μB": {"Cu": 0.65}}, "without_it_on_the_same_k_points": {"sizes_of_spin_moments_μB": {"Cu": 0.65}}, "list_of_orders": [{"order": "spins opposed in all of the Cu1–Cu2 pairs at 3.33 Å, none of the Cu2–Cu2 pairs at 4.61 Å, none of the Cu1–Cu1 pairs at 5.10 Å and none of the Cu1–Cu2 pairs at 5.94 Å", "energy_meV_per_magnetic_atom": -16.8}, {"order": "the ground state's order (spins opposed in all of the Cu1–Cu2 pairs at 3.33 Å, none of the Cu2–Cu2 pairs at 4.61 Å, none of the Cu1–Cu1 pairs at 5.10 Å and all of the Cu1–Cu2 pairs at 5.94 Å)", "energy_meV_per_magnetic_atom": -16.5}, {"order": "spins opposed in all of the Cu1–Cu2 pairs at 3.33 Å, none of the Cu2–Cu2 pairs at 4.61 Å, all of the Cu1–Cu1 pairs at 5.10 Å and all of the Cu1–Cu2 pairs at 5.94 Å", "energy_meV_per_magnetic_atom": -15.4}, {"order": "parallel spins", "energy_meV_per_magnetic_atom": 0}]}, "structure": {"cell": {"a": 7.449, "b": 7.489, "c": 8.285, "beta": 97.67}, "sites": [["Ba", "2a", 0.1374, 0, 0.0673], ["Cu", "2a", 0.3095, 0.0272, 0.5976], ["Cu", "2a", 0.36, 0.4989, 0.086], ["Te", "2a", 0.1324, 0.3709, 0.3917], ["Te", "2a", 0.342, 0.6515, 0.767], ["Cl", "2a", 0.1104, 0.2578, 0.7616], ["Cl", "2a", 0.4529, 0.7312, 0.379], ["O", "2a", 0.1228, 0.8456, 0.6336], ["O", "2a", 0.1557, 0.3865, 0.1679], ["O", "2a", 0.1847, 0.1253, 0.3988], ["O", "2a", 0.1988, 0.6624, 0.9412], ["O", "2a", 0.4468, 0.886, 0.7677], ["O", "2a", 0.477, 0.068, 0.066]], "relaxed_in": "r²SCAN", "starting_structure": "a calculated one from the Materials Project"}, "ground_state": {"method": "r²SCAN", "program": "dft", "energy_above_hull_meV_per_atom": 0}, "notes_on_the_results": {"notes": ["By their coarse meshes of k-points, the list's energies can be several meV off.", "Its opposed Cu moments are equal, as in an antiferromagnet, and it counts as ferrimagnetic only because no symmetry relates their sites. Spins are opposed in all of the Cu1–Cu2 pairs at 3.35 Å and in none of the Cu2–Cu2 pairs at 4.60 Å.", "No state is clearly lower than this one, of those found from 19 collinear starts. The list's distances and energies, per Cu, are from rougher runs with fewer k-points, on the structure relaxed from parallel spins. With the two compared states relaxed and with the full k-points, this state lies 17.3 meV per Cu below parallel spins. The list leaves out further states, from −13.6 up.", "Without a U, the gap in r²SCAN of a compound with moments on an open d shell can be several times too narrow."]}}